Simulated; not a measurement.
{"formula": "LiPtTeO6", "space_group": "P-31c", "property": "relaxed structure and formation energy", "method": {"name": "r²SCAN", "program": "dft", "known_error": "On oxides and halides in our tests, it missed measured formation enthalpies by 0.07 eV per atom and volumes by 1% on average. Its competing phases and elements may have used any of our builds. Put on one zero, their energies agreed within 0.13 meV per atom in nine of ten, but about one magnetic run in fifty ended in another state."}, "notes": ["A learned potential took the relaxation's first steps, and DFT finished it. No distortion of lower symmetry was looked for, except any that an order of spins or orbitals brings, so the crystal may be unstable against one.", "The values with spin–orbit coupling rest on a further run, with no atom moved and the spins started along c. All the others leave it out.", "The hull is built from a list of measured and predicted phases of these elements, in the same method. Most of those were relaxed by a learned potential and then loosely by DFT, which in a few left the potential's cell as it was.", "In our tests the cohesive energies of 22 transition metals missed by 0.4 eV per atom on average, and a compound carries its elements' errors in proportion.", "The states at the Fermi level are averaged over about 0.1 eV.", "The formation energy is relative to bcc Li, fcc Pt, trigonal Te and O₂ molecules.", "Our list of phases has no other structure of this formula, so none was compared.", "Without a U, r²SCAN can turn an insulating oxide or halide with moments into a metal.", "r²SCAN can give a metal moments that are too large, or that the real one lacks, and can choose the wrong order."], "values": {"formation_energy_eV_per_atom": -1.013, "energy_above_hull_meV_per_atom": 71, "cohesive_energy_eV_per_atom": 3.97, "band_gap_eV": 0.0, "states_at_fermi_level_per_eV_per_atom": 0.4, "unenhanced_sommerfeld_coefficient_mJ_per_K2_per_mol_of_atoms": 0.94, "density_g_per_cm3": 6.79, "volume_Å3_per_atom": 11.56, "magnetic_order": "ferromagnetic", "kind_of_order_is_decided_in_this_method": true, "net_moment_μB_per_formula_unit": 1.0, "formation_energy_with_spin_orbit_eV_per_atom": -1.019, "band_gap_with_spin_orbit_eV": 0.0, "states_at_fermi_level_with_spin_orbit_per_eV_per_atom": 0.54, "dimensions_of_bonding": 3, "is_polar": false, "nearest_neighbours_Å": {"Te–O": 1.95, "Pt–O": 1.98, "Li–O": 2.2}, "neighbours": {"Li": "6 O at 2.20 Å [LiO₆ octahedron]", "Pt": "6 O at 1.98 Å [PtO₆ octahedron, angles 81 to 95°]", "Te": "6 O at 1.95 Å [TeO₆ octahedron, angles 82 to 94°]", "O": "1 Te at 1.95 Å, 1 Pt at 1.98 Å and 1 Li at 2.20 Å"}, "shortest_distances_of_other_pairs_Å": {"Li–Pt": 3.74}, "lowest_mixture_of_other_formulas": [{"formula": "Li2PtTeO6", "space_group": "Pnn2", "share_of_atoms": 0.556, "formation_energy_eV_per_atom": -1.388, "structure_is_from": "OQMD"}, {"formula": "TeO3", "space_group": "R-3c", "share_of_atoms": 0.222, "formation_energy_eV_per_atom": -0.932, "structure_is_from": "the Materials Project"}, {"formula": "PtO2", "space_group": "Pnnm", "share_of_atoms": 0.167, "formation_energy_eV_per_atom": -0.625, "structure_is_from": "the Materials Project"}, {"formula": "O2", "space_group": "C2/m", "share_of_atoms": 0.056, "formation_energy_eV_per_atom": -0.028, "structure_is_from": "the Materials Project"}], "energy_above_that_mixture_meV_per_atom": 71}, "structure": {"cell": {"a": 5.152, "c": 9.054}, "sites": [["Li", "2b", 0, 0, 0], ["Pt", "2c", "1/3", "2/3", 0.25], ["Te", "2d", "2/3", "1/3", 0.25], ["O", "12i", 0.0049, 0.3579, 0.6346]], "relaxed_in": "r²SCAN", "before_relaxation": {"source": "a calculated one from the Alexandria database", "space_group": "P-31c", "cell": {"a": 5.225, "c": 9.278}, "sites": [["Li", "2b", 0, 0, 0], ["Pt", "2c", "1/3", "2/3", 0.25], ["Te", "2d", "2/3", "1/3", 0.25], ["O", "12i", 0.0043, 0.3586, 0.6353]]}}, "notes_on_the_results": {"notes": ["Through its 6 O, Li shares corners with 6 Pt and 6 Te. Through its 6 O, Pt shares edges with 3 Te, and corners with 6 Li. Through its 6 O, Te shares edges with 3 Pt, and corners with 6 Li."]}, "run_times": {"relaxation_and_ground_state": ["The learned potential PET-MAD, first guess at the structure, which DFT may not use (18 atoms): 9 s on 4 vCPUs (AMD EPYC).", "r²SCAN single point, 3 runs (18 atoms): from 11 s (196 k-points, light settings) to 18 s (144 k-points, spin-polarised, light settings) on 4 vCPUs (Intel Xeon), summing to 41 s.", "r²SCAN single point, 17 runs (spin-polarised): from 5 s (18 atoms, 144 k-points, light settings) to 44 s (36 atoms, 240 k-points) on 16 vCPUs, summing to 5.4 min.", "r²SCAN relaxation, 6 runs (spin-polarised): from 14 s (36 atoms, 98 k-points, 5 steps) to 93 s (36 atoms, 98 k-points, 6 steps) on 16 vCPUs, summing to 3.3 min.", "r²SCAN single point with band energies, 3 runs (18 atoms, 432 k-points, spin-polarised): from 18 s (bands at 95 k-points) to 65 s (bands at 324 k-points) on 16 vCPUs, summing to 1.7 min.", "r²SCAN single point with density of states (18 atoms, 108 k-points, 864-point k-mesh for the density of states, spin-polarised): 31 s on 16 vCPUs (Intel Xeon).", "r²SCAN+SOC single point with density of states (18 atoms, 108 k-points, 864-point k-mesh for the density of states): 43 s on 16 vCPUs (AMD EPYC).", "Together these used 3.2 vCPU-hours."]}}